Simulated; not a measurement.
{"series": "The resistivity of foreign atoms on the Rh site of RhSi (B20)", "what_changes": "the foreign element", "about": "These values are gathered from the members' own records, and the series may have further members that aren't given here. A pair of members is compared in the methods that have both. The methods disagree on it if two put it in opposite orders, each by more than any stated margin, and it's otherwise too close to tell if one is within that margin. Signs are counted likewise. A percentage is null where the mean size is within the margin. Agreement between methods doesn't show that they're right.", "quantities": [{"quantity": "the added resistivity in the dilute limit, in µΩ·cm per at.%, as a mean over directions", "methods_and_checks": ["The cold residual resistivity of a lone relaxed defect, by plane-wave PAW DFT, with no spin–orbit coupling. This method passed its lab check on elemental metals. The main method differed from the measured residual resistivities of 67 solutes and vacancies, in 12 elemental metals, by 30% on average, where our limit for passing is 35%. The 6 vacancies were off by a factor of 1.6 on average (5 too high), and the 12 solutes in cobalt by a factor of 1.6 on average (11 too low). The worst was a magnetic solute, too low by a factor of 4.9 in r²SCAN, but within a quarter in three other functionals. The main method differed from 6 less certain values, among them Ru's only two, by a factor of 2.3 on average. We found no measurement for Rh, Ir or a compound."], "members": [{"member": "C in a hole 2.2 Å from a vacancy on the Rh site", "note": "Defects add very much in this crystal, as they do in semimetals. The value is only the slope at vanishing concentration, with the pure, cold crystal's Fermi level. A whole at.% would shift and blur the bands, and may add far less, as it may at room temperature.", "r²SCAN": 633.0, "PBEsol": 616.0, "RPBE": 561.0, "LAK": 626.0}, {"member": "N bound to a vacancy on the Rh site", "note": "Defects add very much in this crystal, as they do in semimetals. The value is only the slope at vanishing concentration, with the pure, cold crystal's Fermi level. A whole at.% would shift and blur the bands, and may add far less, as it may at room temperature. A host atom has moved 0.86 Å from its site, so the name says only how the defect began, and the method is less reliable for it.", "r²SCAN": 489.0, "PBEsol": 488.0, "RPBE": 449.0, "LAK": 474.0}, {"member": "O bound to a vacancy on the Rh site", "note": "Defects add very much in this crystal, as they do in semimetals. The value is only the slope at vanishing concentration, with the pure, cold crystal's Fermi level. A whole at.% would shift and blur the bands, and may add far less, as it may at room temperature.", "r²SCAN": 388.0, "PBEsol": 392.0, "RPBE": 370.0, "LAK": 385.0}, {"member": "Cl bound to a vacancy on the Rh site", "note": "Defects add very much in this crystal, as they do in semimetals. The value is only the slope at vanishing concentration, with the pure, cold crystal's Fermi level. A whole at.% would shift and blur the bands, and may add far less, as it may at room temperature.", "r²SCAN": 599.0, "PBEsol": 601.0, "RPBE": 569.0, "LAK": 589.0}], "agreement": {"margin": 0.1, "all methods": {"on_each_member's_sign": {"agree": 4, "disagree": 0}, "on_each_pair's_order": {"agree": 5, "disagree": 1}}, "PBEsol against r²SCAN": {"on_each_member's_sign": {"agree": 4, "disagree": 0}, "on_each_pair's_order": {"agree": 6, "disagree": 0}, "mean_difference": -3.0, "mean_absolute_difference_as_percent_of_the_mean_size": 1.1, "mean_absolute_difference_in_changes_between_members_as_percent_of_their_mean_size": 7.8}, "RPBE against r²SCAN": {"on_each_member's_sign": {"agree": 4, "disagree": 0}, "on_each_pair's_order": {"agree": 5, "disagree": 1}, "mean_difference": -40.0, "mean_absolute_difference_as_percent_of_the_mean_size": 7.6, "mean_absolute_difference_in_changes_between_members_as_percent_of_their_mean_size": 20.4}, "LAK against r²SCAN": {"on_each_member's_sign": {"agree": 4, "disagree": 0}, "on_each_pair's_order": {"agree": 6, "disagree": 0}, "mean_difference": -8.75, "mean_absolute_difference_as_percent_of_the_mean_size": 1.7, "mean_absolute_difference_in_changes_between_members_as_percent_of_their_mean_size": 4.6}}}]}